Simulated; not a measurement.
{"formula": "In3Ga4Sn4", "space_group": "Amm2", "property": "orbital make-up of the electronic states", "method": {"name": "r²SCAN, with Löwdin's projections of the states", "program": "our DFT code", "known_error": "In our tests on 61 crystals, our DFT code and VASP agreed within 0.05 eV on a centre and 1 point on a share nine times in ten, but another choice of orbitals often changes a share by 10 to 60% of itself, and typically moves a centre by 0.1 eV, or by 0.3 for an early metal's d and 0.7 for a metal's p."}, "notes": ["Our DFT code projects the states on free atoms' orbitals, made orthogonal by Löwdin's method, and our own script averages over energy, so counts and shares are approximate.", "A shell's centre is the mean energy of the middle 80% of its filled states, over all its element's atoms, and its marks are the means around their 10% and 90% points. Its count includes its share of the bonds, so a formally empty shell has one too.", "Energies are from the Fermi level, and states are counted down to −17 eV. A shell may have gaps between its marks, so its centre is a mean and needn't be a level. Weight in a distant band can pull a mark far out, and the centre too.", "Densities of states are of both spins, and are converged to about 5%, except beside narrow peaks and in dips. Those at the Fermi level are averaged over about 0.1 eV, so beside a steep edge they take in its tail.", "The rest of the states lies in shells that aren't named, such as most elements' outer s, or in no orbital, as between the atoms.", "These states are calculated without spin–orbit coupling, which would split In 5p and Sn 5p.", "The remaining notes are on the crystal's structure and ground state.", "r²SCAN puts grey tin, the reference for Sn, about 0.1 eV per atom too far below white tin, the metal (against the real difference in Mehl et al., arXiv:2010.07168). So a metal's formation energy can be about 0.1 eV too high for each Sn atom, as our fit to measured intermetallics also finds, with a wide scatter. That changes its energy above the hull only where elemental Sn is a competing phase."], "structure": {"cell": {"a": 8.294, "b": 5.074, "c": 12.591}, "sites": [["In", "2a", 0, 0, 0], ["In", "4c", 0.3024, 0, 0.1521], ["Ga", "2a", 0, 0, 0.6824], ["Ga", "2b", 0.5, 0, 0.6313], ["Ga", "4c", 0.2135, 0, 0.5179], ["Sn", "2a", 0, 0, 0.3203], ["Sn", "2b", 0.5, 0, 0.3859], ["Sn", "4c", 0.2845, 0, 0.8282]], "relaxed_in": "r²SCAN", "starting_structure": "a calculated one from the Alexandria database"}, "values": {"filled_shells": {"In 5s": {"electrons_per_atom": 1.3, "centre_eV": -4.59, "lower_mark_eV": -8.8, "upper_mark_eV": -1.1}, "In 5p": {"electrons_per_atom": 1.7, "centre_eV": -4.07, "lower_mark_eV": -9.2, "upper_mark_eV": -0.6}, "Ga 4s": {"electrons_per_atom": 1.3, "centre_eV": -5.46, "lower_mark_eV": -9.6, "upper_mark_eV": -1.3}, "Ga 4p": {"electrons_per_atom": 1.9, "centre_eV": -4.06, "lower_mark_eV": -8.8, "upper_mark_eV": -0.7}, "Sn 5s": {"electrons_per_atom": 1.6, "centre_eV": -6.52, "lower_mark_eV": -10.0, "upper_mark_eV": -1.9}, "Sn 5p": {"electrons_per_atom": 2.3, "centre_eV": -3.22, "lower_mark_eV": -8.1, "upper_mark_eV": -0.6}}, "states_at_the_fermi_level_per_eV_per_atom": 0.44, "mean_states_per_eV_per_atom_in_ranges_from_the_fermi_level": {"−1.5 to 0 eV": 0.44, "−0.3 to 0 eV": 0.38, "0 to 0.3 eV": 0.47, "0 to 1.5 eV": 0.47}, "shares_at_the_fermi_level_percent": {"Sn 5p": 34, "Ga 4p": 22, "In 5p": 17, "Ga 4s": 9, "In 5s": 8, "Sn 5s": 7, "the rest": 3}, "states_at_the_fermi_level_per_eV_per_atom_of_its_element": {"In 5s": 0.13, "In 5p": 0.28, "Ga 4s": 0.11, "Ga 4p": 0.27, "Sn 5s": 0.08, "Sn 5p": 0.41}}, "ground_state": {"method": "r²SCAN", "program": "our DFT code", "energy_above_hull_meV_per_atom": 144, "magnetic_order": "none"}, "notes_on_the_results": {"notes": ["Within 1.5 eV of the Fermi level the density of states, per eV and atom and averaged over about 0.1 eV, is highest (0.51) at +0.70 eV. Within 1.5 eV of the Fermi level it is lowest (0.38) at −0.20 eV."]}, "run_times": {"this_property": ["Our DFT code, r²SCAN single point with density of states (11 atoms, 320 k-points, 1,568-point k-mesh for the density of states): 73 s on 16 vCPUs (AMD EPYC)."]}}